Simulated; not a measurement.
{"formula": "IrPt2Zn5", "space_group": "I4/mmm", "property": "orbital make-up of the electronic states", "method": {"name": "r²SCAN, with Löwdin's projections of the states", "program": "our DFT code", "known_error": "In our tests on 61 crystals, our DFT code and VASP agreed within 0.05 eV on a centre and 1 point on a share nine times in ten, but another choice of orbitals often changes a share by 10 to 60% of itself, and typically moves a centre by 0.1 eV, or by 0.3 for an early metal's d and 0.7 for a metal's p."}, "notes": ["Our DFT code projects the states on free atoms' orbitals, made orthogonal by Löwdin's method, and our own script averages over energy, so counts and shares are approximate.", "A shell's centre is the mean energy of the middle 80% of its filled states, over all its element's atoms, and its marks are the means around their 10% and 90% points. Its count includes its share of the bonds, so a formally empty shell has one too.", "In our tests against measurement (in arXiv:1505.05245 and arXiv:2007.11150), r²SCAN put the d states of Zn and Cd 1.6 to 3.2 eV too high.", "Energies are from the Fermi level, and states are counted down to −12 eV, or −17 for Zn 3d. A shell may have gaps between its marks, so its centre is a mean and needn't be a level. Weight in a distant band can pull a mark far out, and the centre too.", "Densities of states are of both spins, and are converged to about 5%, except beside narrow peaks and in dips. Those at the Fermi level are averaged over about 0.1 eV, so beside a steep edge they take in its tail.", "These states are calculated without spin–orbit coupling, which would split Ir 5d and Pt 5d."], "caution": "Some of these results are doubtful; see the notes after them.", "values": {"filled_shells": {"Ir 5d": {"electrons_per_atom": 8.6, "centre_eV": -2.56, "lower_mark_eV": -5.6, "upper_mark_eV": -1.1}, "Pt 5d": {"electrons_per_atom": 9.4, "centre_eV": -3.58, "lower_mark_eV": -6.3, "upper_mark_eV": -1.7}, "Zn 3d": {"electrons_per_atom": 10.0, "centre_eV": -7.68, "lower_mark_eV": -8.4, "upper_mark_eV": -6.8}}, "states_at_the_fermi_level_per_eV_per_atom": 0.3, "mean_states_per_eV_per_atom_in_ranges_from_the_fermi_level": {"−1.5 to 0 eV": 0.39, "−0.3 to 0 eV": 0.32, "0 to 0.3 eV": 0.3, "0 to 1.5 eV": 0.29}, "shares_at_the_fermi_level_percent": {"Ir 5d": 21, "Pt 5d": 19, "Zn 3d": 2, "the rest": 58}, "states_at_the_fermi_level_per_eV_per_atom_of_its_element": {"Ir 5d": 0.51, "Pt 5d": 0.23, "Zn 3d": 0.01}}, "structure": {"cell": {"a": 4.442, "c": 11.321}, "sites": [["Ir", "2a", 0, 0, 0], ["Pt", "4e", 0, 0, 0.2534], ["Zn", "2b", 0, 0, 0.5], ["Zn", "8g", 0, 0.5, 0.1245]], "relaxed_in": "r²SCAN", "starting_structure": "a calculated one from the Alexandria database"}, "ground_state": {"method": "r²SCAN", "program": "our DFT code", "energy_above_hull_meV_per_atom": 99, "magnetic_order": "none"}, "notes_on_the_results": {"notes": ["Within 1.5 eV of the Fermi level the density of states, per eV and atom and averaged over about 0.1 eV, is highest (1.02) at the lower end of that range. Within 1.5 eV of the Fermi level it is lowest (0.25) at +1.40 eV.", "The rest of the states lies in shells that aren't named, such as most elements' outer s, or in no orbital, as between the atoms. At the Fermi level it is so large that the named shells are a poor description. Most metals' empty p shells aren't projected on, so their neighbours' counts and shares take in part of that weight.", "The remaining notes are on the crystal's structure and ground state.", "Started from a learned potential's guess instead, DFT relaxes the crystal into another form, with space group I4/mmm and 13.95 Å³ per atom, which is 57 meV per atom lower, and which the energy above the hull doesn't count."]}, "run_times": {"this_property": ["Our DFT code, r²SCAN single point with density of states (8 atoms, 9×9×9 k-mesh, 16×16×16 k-mesh for the density of states): 23 s on 16 vCPUs (Intel Xeon)."]}}